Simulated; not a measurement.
{"kind": "the pinning of a ferroelectric domain wall by a point defect", "material": "AlN", "phase": "wurtzite (P6₃mc), whose non-polar parent has flat hexagonal layers. That phase is assumed, and needn't be the stable one, nor switch in practice", "condition": "a bulk crystal strained across its polar axis, by +2% in both directions, with c relaxed, as in a film", "wall": "180° wall on (21-30), an IDB* with a kink every 2½ cells, whose step moves those kinks", "defect": "Sc in place of Al, neutral", "site": "at (0.333, 0.667, 0) of the non-polar parent's cell", "method": "Plane-wave PAW DFT at 0 K, with no applied field and no zero-point energy, in our DFT code, whose builds are named with the runs below. The main method is r²SCAN+rVV10, on whose forces the structures were relaxed. The periodic cell has 216 sites and two walls, and is 28 Å long. Its vectors are held at the clean cell's, midway through a step. The defect repeats every 8.4 Å along the wall, one to 82 Å², and every energy is for that area. One wall was put at 8 places, 1.0 Å apart. At each, the defect began on its own site, wherever the switching had carried that, and its diffusion wasn't searched. Deep in a domain the defect lies 8.6 Å or more from either wall. Each time DFT relaxed it, the learned potential PET-MAD then relaxed 11 shaken copies, and DFT tried the lowest other forms that it found, and those from the wall's other places, if any. A wall's stated distance leaves out any slide or lean of under a fifth of a step. At its lowest place, the host's moves and any empty site count from a clean cell whose wall lies only about there, which can shift them by 0.1 Å or more. A climbing elastic band joins each place to the next. It began on the clean wall's path, and on another too where PET-MAD found a lower one from other orders of the moving rows. The values in r²SCAN, PBEsol, LDA and HSE06 are single points on the main method's structures, stretched to each one's own lattice, which tend to agree better than separate relaxations would. Our DFT code's energies are on a shifted 2×2×1 k-mesh, at a cutoff of 540 eV (510 in HSE06). Its search for lower electronic states was on for each of those points, which were closed shells, without spin.", "numerical_checks": "For 55 cases in AlN, GaN and ZnO, a cell of 1.5 or 2 times the area, with longer columns, changed 54 bindings by 0.012 eV on average (7% of their mean size, and 0.15 eV at most, though some under 0.04 eV rose by half or more), and one by 0.22 eV, or 46% (GaN's N vacancy with a charge of +3, which took another form in the wider cell). But the barrier through the defect, less the clean wall's, fell in 46 of the 47 that have one, on average by about 100% of its mean size, and in nine enough to change its sign. For three defects in PbTiO₃, at 2.25 times the area, those two changes were 27% and 87%. For six at HfO₂'s Pbca wall, at twice the area, they were 7% and 104%, and for a charged vacancy the second changed sign. At another of HfO₂'s (010) walls three bindings fell by 8 to 38%, most for a charged vacancy that had held the wall partway through a step. So barriers, and such bindings, hold only for the cell that is named. Other walls of fluorites, and the niobates, hadn't been compared so. In 16 cases VASP's bindings on the same structures differed by 4% on average. Three times as many shaken copies changed none of 15 defects in AlN, HfO₂ and PbTiO₃ by over 1 meV, but shakes can miss a lower form altogether. Only fluorites can have had such starts, and the method says if they did. ", "series": ["The 180° wall on (21-30), an IDB* with a kink every 2½ cells, whose step moves those kinks, in AlN, a bulk crystal strained across its polar axis, by +2% in both directions, with c relaxed, as in a film, with a defect at (0.333, 0.667, 0) of the non-polar parent's cell, in a supercell of 216 sites, changing the defect", "The 180° wall on (21-30), an IDB* with a kink every 2½ cells, whose step moves those kinks, in AlN, with Sc in place of Al, neutral, at (0.333, 0.667, 0) of the non-polar parent's cell, changing the biaxial strain"], "lab_check": "No measured barrier or binding energy was found, nor any directly measured wall energy, so those are unchecked. The main method met five of six marks on walls' structure and gap, which were set beforehand. At GaN's (10-10) wall one domain's Ga layers lie 7.5 pm along c from the other's N layers, against a measured 8 ± 1 (7% less), and the wall expands by 4.7 pm, against 0 ± 4, which is the miss (1.7% of the planes' spacing; Labat et al., doi:10.1021/acsnano.5b03857). That plane is lower than (11-20), as is seen. The gap there is unchanged within 0.4%, where luminescence suggests a fall of 0.55% (arXiv:1607.04036). That met its mark only barely, so small changes of a gap shouldn't be trusted. In GaN with 31% Sc, the steps between facing columns are 2% larger for the metals, and 15% smaller for N, than those imaged in a film that its authors modelled at that share (arXiv:2312.08645).", "frame": "The wall lies in the xy plane, with the domain A above it and B below, and a step moves it upwards, so that B grows. From the non-polar parent, A's cations are shifted against its anions towards +x, and B's towards −x, and at a 90° wall both towards +z as well. A row is a line of atoms along x.", "meanings": "The binding energy is how far the lowest of the wall's places lies below the defect deep in the domain that it prefers. It's about zero or negative for a defect that repels the wall. The highest climb is the largest rise from any place to a later one as the wall passes, where steps beyond those calculated are taken to have the clean barrier.", "binding_energy_eV": {"r²SCAN+rVV10": 0.127, "r²SCAN": 0.12, "PBEsol": 0.13, "LDA": 0.138, "HSE06": 0.127}, "energy_deep_in_B_less_that_deep_in_A_eV": {"r²SCAN+rVV10": 0.0, "r²SCAN": 0.0, "PBEsol": 0.0, "LDA": 0.0, "HSE06": 0.0}, "clean_wall's_barrier_eV": {"r²SCAN+rVV10": 0.835, "r²SCAN": 0.843, "PBEsol": 0.752, "LDA": 0.779, "HSE06": 0.824}, "barrier_of_the_step_through_the_defect_upwards_and_downwards_eV": {"r²SCAN+rVV10": [0.661, 0.669], "r²SCAN": [0.674, 0.682], "PBEsol": [0.591, 0.598], "LDA": [0.608, 0.615], "HSE06": [0.657, 0.665]}, "highest_climb_to_pass_the_defect_upwards_and_downwards_eV": {"r²SCAN+rVV10": [1.024, 0.962], "r²SCAN": [1.025, 0.963], "PBEsol": [0.928, 0.882], "LDA": [0.966, 0.917], "HSE06": [1.007, 0.951]}, "agreement": "The methods agree on the sign of the defect's binding energy to the wall, and span 13% of the largest value. The methods agree on the sign of the barrier of the step through the defect, as the mean of its two directions, less the clean wall's, and span 7% of the largest value. The methods agree on the sign of the highest climb to pass the defect, in the harder direction, less the clean wall's barrier, and span 7% of the largest value.", "as_the_wall_passes": {"states": ["defect deep in A", "wall 3.5 Å below the defect", "top of band 1", "wall 2.4 Å below the defect", "top of band 2", "wall 1.4 Å below the defect", "top of band 3", "wall 0.3 Å below the defect", "top of band 4", "wall 0.7 Å above the defect", "top of band 5", "wall 1.7 Å above the defect", "top of band 6", "wall 2.8 Å above the defect", "top of band 7", "wall 3.8 Å above the defect", "defect deep in B"], "energies_eV": {"r²SCAN+rVV10": [0.0, -0.016, 0.833, 0.02, 0.794, -0.127, 0.711, -0.105, 0.556, -0.114, 0.811, 0.034, 0.898, 0.028, 0.855, -0.009, 0.0], "r²SCAN": [0.0, -0.016, 0.839, 0.02, 0.806, -0.12, 0.725, -0.098, 0.576, -0.106, 0.824, 0.034, 0.905, 0.027, 0.862, -0.009, 0.0], "PBEsol": [0.0, -0.011, 0.75, 0.013, 0.698, -0.13, 0.622, -0.117, 0.474, -0.125, 0.709, 0.021, 0.798, 0.018, 0.764, -0.006, 0.0], "LDA": [0.0, -0.011, 0.778, 0.015, 0.721, -0.138, 0.641, -0.124, 0.483, -0.132, 0.73, 0.023, 0.828, 0.02, 0.792, -0.007, 0.0], "HSE06": [0.0, -0.013, 0.819, 0.017, 0.78, -0.127, 0.699, -0.108, 0.549, -0.116, 0.797, 0.029, 0.879, 0.023, 0.839, -0.008, 0.0]}}, "in_r²SCAN+rVV10": {"clean_wall_energy_mJ_per_m2": 263, "single_domain": {"lattice_Å": {"a": 3.166, "c": 4.914}, "tensile_stress_GPa": {"a": 9.0, "c": 0.0}, "change_of_polarisation_as_the_wall_passes_by_Berry_phases_µC_per_cm2": 251.0}, "deep_in_A": {"Sc in place of Al": {"distances_to_the_nearest_counter_ions_Å": [2.06, 2.06, 2.06, 2.09, 2.84], "Bader_charge": 1.9}, "furthest_move_of_a_host_atom": "N, by 0.18 Å"}, "deep_in_B": {"Sc in place of Al": {"distances_to_the_nearest_counter_ions_Å": [2.06, 2.06, 2.06, 2.09, 2.83], "Bader_charge": 1.9}, "furthest_move_of_a_host_atom": "N, by 0.18 Å"}, "at_the_lowest_of_the_wall's_places": {"Sc in place of Al": {"distances_to_the_nearest_counter_ions_Å": [2.05, 2.06, 2.06, 2.15, 2.69], "Bader_charge": 1.9}, "furthest_move_of_a_host_atom": "N, by 0.20 Å"}}, "from_the_last_filled_level_to_the_first_empty_one_on_the_k-mesh_deep_in_A_deep_in_B_and_at_the_lowest_place_eV": {"r²SCAN+rVV10": [5.11, 5.11, 4.87], "HSE06": [5.99, 5.99, 5.83], "with_the_walls_and_no_defect": {"r²SCAN+rVV10": 5.22, "HSE06": 5.98}}, "structure_in_r²SCAN+rVV10": {"about": "The atoms within 3.9 Å of the defect at the lowest of the wall's places, in Å from it.", "atoms": ["Sc 0.000 0.000 0.000", "N -0.398 1.979 0.380", "N -0.402 -1.311 1.532", "N 0.117 -0.638 -1.957", "N 2.146 -0.002 -0.012", "N -2.695 0.010 0.020", "Al 2.021 -0.613 -1.821", "Al -2.274 1.862 0.358", "Al -2.278 -1.232 1.441", "Al 0.205 -3.021 1.069", "Al 0.209 2.419 2.105", "Al 2.662 -1.190 1.370", "Al 2.667 1.784 0.329", "Al 0.199 3.056 -1.027", "Al 0.205 -0.621 3.166", "Al -0.441 -2.386 -2.192", "Al -0.451 0.614 -3.213", "Al -2.876 -0.605 -1.811", "N -0.333 -3.552 -0.686", "N -0.352 1.189 3.464", "N 0.094 2.393 -2.832", "N 2.107 -2.992 1.041", "N 2.113 2.392 2.072", "N 2.110 -0.603 3.116", "N 2.124 2.999 -1.030"]}, "run_times": ["r²SCAN+rVV10 relaxation of the unit cell in our DFT code, with starts or steps proposed by the learned potential PET-MAD, and its Berry phases, 2 runs (4 atoms): 26 to 32 s each on 8 vCPUs (AMD EPYC).", "r²SCAN+rVV10 relaxations and elastic bands of a clean wall in our DFT code, with starts or steps proposed by the learned potential PET-MAD (108 atoms): 899 s on 8 vCPUs (AMD EPYC).", "r²SCAN+rVV10 single points in our DFT code, with a search for lower electronic states (108 atoms): 88 s on 8 vCPUs (AMD EPYC).", "r²SCAN+rVV10 relaxations and elastic bands of the clean wall in the defect's cell, in our DFT code, with starts or steps proposed by the learned potential PET-MAD (216 atoms): 2,197 s on 16 vCPUs (AMD EPYC).", "r²SCAN+rVV10 relaxations of the defect with the wall at one place, in our DFT code, with starts or steps proposed by the learned potential PET-MAD, 10 runs (216 atoms): 121 to 413 s each on 16 vCPUs (AMD EPYC, Intel Xeon).", "r²SCAN+rVV10 relaxations in our DFT code, where the defect's forms at the wall's places differed, from each other's: 5 s on 16 vCPUs (AMD EPYC).", "r²SCAN+rVV10 elastic bands of one step of the wall, in our DFT code, with starts or steps proposed by the learned potential PET-MAD, 7 runs (216 atoms): 863 to 2,901 s each on 16 vCPUs (AMD EPYC, Intel Xeon).", "r²SCAN+rVV10 single points in our DFT code, with a search for lower electronic states, 2 runs (216 atoms): 529 to 3,762 s each on 16 vCPUs (Intel Xeon).", "r²SCAN relaxation of the unit cell in our DFT code, with starts or steps proposed by the learned potential PET-MAD, and its Berry phases, 2 runs (4 atoms): 22 to 35 s each on 8 vCPUs (AMD EPYC).", "r²SCAN single points in our DFT code, with a search for lower electronic states, 2 runs (216 atoms): 759 to 2,311 s each on 16 vCPUs (AMD EPYC, Intel Xeon Platinum 8488C).", "PBEsol relaxation of the unit cell in our DFT code, with starts or steps proposed by the learned potential PET-MAD, and its Berry phases, 2 runs (4 atoms): 20 to 24 s each on 8 vCPUs (AMD EPYC).", "PBEsol single points in our DFT code, with a search for lower electronic states, 2 runs (216 atoms): 224 to 374 s each on 16 vCPUs (AMD EPYC, Intel Xeon).", "LDA relaxation of the unit cell in our DFT code, with starts or steps proposed by the learned potential PET-MAD, and its Berry phases, 2 runs (4 atoms): 17 to 24 s each on 8 vCPUs (AMD EPYC).", "LDA single points in our DFT code, with a search for lower electronic states, 2 runs (216 atoms): 226 to 282 s each on 16 vCPUs (AMD EPYC, Intel Xeon).", "HSE06 relaxation of the unit cell in our DFT code, with starts or steps proposed by the learned potential PET-MAD, 2 runs (4 atoms): 19 to 27 s each on 8 vCPUs (AMD EPYC).", "HSE06 single points in our DFT code, with a search for lower electronic states, 2 runs (216 atoms): 6,564 to 14,986 s each on 16 vCPUs (Intel Xeon)."]}